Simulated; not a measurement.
{"formula": "Mg3AuAl3Ge2", "space_group": "P-62m", "property": "electric field gradients and quadrupole couplings", "method": {"name": "r²SCAN", "program": "dft", "known_error": "These runs use's own PAW data, which differ from the ground state's."}, "notes": ["The gradients are for atoms at rest. Vzz is the tensor's principal value of largest size. A coupling is the size of eQVzz/h, for the isotope's tabulated quadrupole moment Q (Stone, IAEA, INDC(NDS)-0833, 2021).", "Spin–orbit coupling is left out, which can move the gradients at and beside Au. In our tests it moved some heavy elements' by next to nothing, and Bi's in Bi₂Se₃ by over half."], "caution": "Some of these results are doubtful; see the notes after them.", "values": {"sites": {"Mg": {"Vzz_1e21_V_per_m2": -0.59, "asymmetry": 0.31, "isotope": "25Mg", "quadrupole_coupling_size_MHz": 2.83, "highest_NQR_line_MHz": 0.834}, "Au": {"Vzz_1e21_V_per_m2": -4.27, "asymmetry": 0.0, "Vzz_axis": "along c", "isotope": "197Au", "quadrupole_coupling_size_MHz": 56.4, "highest_NQR_line_MHz": 28.2}, "Al": {"Vzz_1e21_V_per_m2": 0.89, "asymmetry": 0.8, "isotope": "27Al", "quadrupole_coupling_size_MHz": 3.15, "highest_NQR_line_MHz": 0.86}, "Ge": {"Vzz_1e21_V_per_m2": -2.56, "asymmetry": 0.0, "isotope": "73Ge", "quadrupole_coupling_size_MHz": 12.1, "highest_NQR_line_MHz": 2.02}}}, "structure": {"cell": {"a": 6.725, "c": 4.113}, "sites": [["Mg", "3f", 0.4085, 0, 0], ["Au", "1a", 0, 0, 0], ["Al", "3g", 0.7531, 0, 0.5], ["Ge", "2d", "1/3", "2/3", 0.5]], "relaxed_in": "r²SCAN", "starting_structure": "a calculated one from the Alexandria database"}, "ground_state": {"method": "r²SCAN", "program": "dft", "energy_above_hull_meV_per_atom": 32, "magnetic_order": "none"}, "notes_on_the_results": {"notes": ["At Au, a coarser mesh of k-points changes the gradient by 10%.", "By Löwdin's projections in the DFT code, Au's d orbitals hold 9.55 electrons, and dxy + dx²−y² − (dxz + dyz)/2 − dz² is +0.08, with z along the axis of Vzz. These counts move charge from anions to cations, so they compare only between sites with like neighbours, and to about 0.03 electron. A positive imbalance makes Vzz more positive, but uneven p orbitals, which aren't counted, often outweigh it.", "The gradient at Au is less sure than the known error says. Those of linear gold(I) were 11 to 38% too small, and those of square-planar gold(III) up to 1.9 mm/s off, most of all where the measured one is near zero.", "At Mg, Al and Ge, a coarser mesh of k-points may change the gradient by up to a quarter, or by 0.04 × 10²¹ V/m² where it is small.", "Where the asymmetry is near 1, Vzz's sign and axis say little."]}, "run_times": {"this_property": ["r²SCAN single point with electric field gradients (9 atoms, 2,880 k-points): 90 s on 4 vCPUs (Intel Xeon).", "r²SCAN single point with electric field gradients on a coarser k-mesh as a check (9 atoms, 1,600 k-points): 73 s on 4 vCPUs (Intel Xeon).", "r²SCAN single point (9 atoms, 768 k-points): 26 s on 4 vCPUs (AMD EPYC).", "Together these used 13 vCPU-minutes."]}}